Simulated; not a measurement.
{"formula": "Bi2Te2Se0.733S0.267", "space_group": "R-3m", "property": "random alloy", "of": {"alloy": "Bi2Te2Se1-xSx", "x": 0.267}, "method": {"name": "r²SCAN+rVV10 on a special quasirandom cell of 75 atoms, at 0 K and without the entropy of mixing; the gap is HSE06's without spin–orbit coupling, self-consistent on one k-point, plus what a dense mesh adds in the end members, and with degenerate band edges averaged", "program": "The DFT code, and icet 4.0 for the arrangement", "known_error": "In our tests on 56 compounds of Tl, Pb or Bi, HSE06 without spin–orbit coupling missed the measured gap by 0.5 eV on average, and was usually too wide."}, "notes": ["In our tests two codes' mixing energies differed by up to 1.3 meV per atom, which here would be 0.03 eV in the interaction parameter.", "The cell holds only 4 S atoms, so it is a rough stand-in for a random alloy, above all for the bowing.", "The distances are means over each shared site's 6 nearest atoms.", "Our list of phases has no other structure of this formula, so none was compared."], "values": {"band_gap_eV": 0.71, "band_gap_with_spin_orbit_eV": null, "gap_type": "direct", "valence_top_at": "Γ", "conduction_bottom_at": "Γ", "bowing_at_this_x_eV": 0.11, "end_members_gaps_in_this_structure_eV": {"Bi2Te2Se": 0.71, "Bi2Te2S": 0.78}, "mixing_energy_meV_per_atom": 1.5, "interaction_parameter_eV_per_shared_site": 0.039, "formation_energy_eV_per_atom": -0.342, "density_g_per_cm3": 7.52, "volume_Å3_per_atom": 32.68, "volume_above_vegards_law_percent": -0.2, "mean_nearest_neighbour_distances_Å": {"Bi–Se": 3.09, "Bi–S": 3.03}}, "structure": {"cell": {"a": 4.291, "c": 30.745}, "sites": [["Bi", "6c", 0, 0, 0.3924], ["Te", "6c", 0, 0, 0.217], [{"Se": 0.733, "S": 0.267}, "3a", 0, 0, 0]], "relaxed_in": "r²SCAN+rVV10", "starting_structure": "one between the relaxed Bi2Te2Se and Bi2Te2S, both begun in the structure of Bi2Te2Se, which is a calculated one from the Materials Project"}, "ground_state": {"method": "r²SCAN+rVV10", "program": "dft", "energy_above_hull_meV_per_atom": 2}, "notes_on_the_results": {"notes": ["The gap with spin–orbit coupling has no value, since the coupling may have inverted r²SCAN+rVV10's bands, whose gap is 0.53 eV without it. Taken as it stands, the coupling's change of −0.26 eV would give 0.45 eV.", "The structure is the supercell's average, in Bi2Te2Se's symmetry, and the atoms lie up to 0.07 Å from its sites. A learned potential took the relaxation's first steps, and DFT finished it.", "The formation energy is relative to rhombohedral Bi, trigonal Te, orthorhombic S₈ and trigonal Se."]}, "run_times": {"this_property": ["r²SCAN+rVV10 single point, 5 runs (5 atoms): from 4 s (64 k-points, spin-polarised) to 9 s (120 k-points) on 4 vCPUs (AMD EPYC), summing to 32 s.", "r²SCAN+rVV10 relaxation, 2 runs (5 atoms, 121 k-points, 7 steps): 9 to 13 s each on 4 vCPUs (AMD EPYC).", "r²SCAN+rVV10 relaxation, 3 runs: from 5 s (5 atoms, 338 k-points, 5 steps) to 2.5 min (75 atoms, 2×2×2 k-mesh, 7 steps) on 16 vCPUs (AMD EPYC), summing to 2.7 min.", "r²SCAN+rVV10 single point with band energies, 6 runs (5 atoms): from 6 s (169 k-points, bands at 3 k-points) to 12 s (147 k-points, bands at 88 k-points) on 4 vCPUs (AMD EPYC), summing to 50 s.", "r²SCAN+rVV10 single point with band energies (75 atoms, 1 k-point, bands at 4 k-points): 56 s on 16 vCPUs (AMD EPYC).", "r²SCAN+rVV10+SOC single point with band energies, 3 runs (5 atoms): from 7 s (100 k-points, bands at 9 k-points) to 13 s (15 k-points, bands at 4 k-points) on 4 vCPUs (AMD EPYC), summing to 32 s.", "r²SCAN+rVV10+SOC single point with band energies, 2 runs: 6 s (5 atoms, 100 k-points, with a search for the band edges over many further k-points) and 89 s (75 atoms, 1 k-point, bands at 1 k-point) on 16 vCPUs (AMD EPYC).", "The learned potential PET-MAD, first guess at the structure, which DFT may not use (5 atoms): 16 s on 4 vCPUs (AMD EPYC).", "The learned potential PET-MAD, relaxations of the shaken end members, with the choice of their supercell (75 atoms): 84 s on 4 vCPUs (AMD EPYC).", "HSE06 single point with band energies, 4 runs (5 atoms, bands at 4 k-points): from 17 s (15 k-points) to 26 s (100 k-points) on 16 vCPUs (AMD EPYC), summing to 86 s.", "icet and the learned potential PET-MAD, search for a special quasirandom structure, and its relaxation to start DFT from (75 atoms): 80 s on 4 vCPUs (AMD EPYC).", "HSE06 single point with unfolded bands (75 atoms, 1 k-point, bands at 2 k-points): 18 min on 32 vCPUs (AMD EPYC).", "Together these used 12 vCPU-hours.", "Of these, the runs added for a random alloy's supercell (methods run: r²SCAN+rVV10, a learned potential, HSE06, r²SCAN+rVV10+SOC) used 12 vCPU-hours.", "A calculation may also rest on runs that weren't added for it.", "Its runs, timed or not, include those on its pure end members."]}}